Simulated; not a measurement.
{"formula": "MnC14O4N4H14", "space_group": "Iba2", "property": "a calculation that gave no result", "of": {"calculation": "an absorption spectrum", "settings": {"gap": "HSE06", "wavelength": 589, "thickness": 500}}, "method": {"name": "an absorption spectrum, for the crystal as relaxed in r²SCAN+rVV10", "program": "dft"}, "notes": ["The remaining notes are on the crystal's structure and ground state.", "Without a U, the gap in r²SCAN+rVV10 of a compound with moments on an open d shell can be several times too narrow.", "r²SCAN+rVV10 can choose the wrong magnetic order, or give one to a crystal that really has none."], "structure": {"cell": {"a": 11.897, "b": 17.452, "c": 6.619}, "sites": [["Mn", "4a", 0, 0, -0.0039], ["C", "8c", 0.0407, 0.2778, 0.0338], ["C", "8c", 0.0566, 0.356, 0.032], ["C", "8c", 0.0961, 0.1465, 0.1162], ["C", "8c", 0.1214, 0.2285, 0.1164], ["C", "8c", 0.1543, 0.3883, 0.1158], ["C", "8c", 0.2206, 0.2601, 0.1937], ["C", "8c", 0.2371, 0.3386, 0.1936], ["O", "8c", 0.0199, 0.1196, 0.0045], ["O", "8c", 0.119, 0.0244, 0.2509], ["N", "8c", 0.1552, 0.0991, 0.2339], ["N", "8c", 0.1675, 0.4663, 0.1271], ["H", "8c", 0.0357, 0.2534, 0.4726], ["H", "8c", -0.0073, 0.3932, 0.9683], ["H", "8c", 0.1294, 0.503, 0.5173], ["H", "8c", 0.1974, 0.1194, 0.3558], ["H", "8c", 0.1848, 0.1375, 0.7507], ["H", "8c", 0.2127, 0.2765, 0.7501], ["H", "8c", 0.2461, 0.4853, 0.1645]], "relaxed_in": "r²SCAN+rVV10", "starting_structure": "a measured one from the Crystallography Open Database"}, "ground_state": {"method": "r²SCAN+rVV10", "program": "dft", "energy_above_hull_meV_per_atom": 244, "magnetic_order": "antiferromagnetic"}, "notes_on_the_results": {"notes": ["The electrons settled in another state when the spectrum was calculated.", "The remaining notes are on the crystal's structure and ground state.", "Its volume ends 6% smaller than in the measured structure from which it began. The calculation leaves out thermal and zero-point expansion."]}, "run_times": {"this_calculation": ["r²SCAN+rVV10 single point with independent-particle optics (74 atoms, 72 k-points, 181 empty bands, spin-polarised): 83 min on 16 vCPUs (AMD EPYC)."]}}